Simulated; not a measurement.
{"material": "A free film of cubic P-43m (the rhombohedral R3m phase before any strain) ZrO2 with (111) faces, 5 layers of cations thick, at +3% biaxial strain, bare", "series": ["A free film of cubic P-43m (the rhombohedral R3m phase before any strain) ZrO2 with (111) faces, 5 layers of cations thick, bare. What changes is the strain.", "A free film of ZrO2 with faces that come from the fluorite cube's {111}, 5 layers of cations thick, at +3% biaxial strain, bare. What changes is the phase and its face.", "A free film of a compound in the phase cubic P-43m (the rhombohedral R3m phase before any strain) with (111) faces, 5 layers of cations thick, at +3% biaxial strain, bare. What changes is the compound."], "method": "Plane-wave PAW DFT in VASP 6.6.1, with static nuclei and a 600 eV cutoff, on a neutral periodic film of Zr20O40 with 14 Å of vacuum and a dipole correction. It was cut from the crystal's r²SCAN+rVV10 structure (indexed on a cell of 5.104, 5.104 and 5.104 Å at 90.0°, 90.0° and 90.0°), with a face of 7.434 × 7.434 Å at 60.0°. Energies are on a 1×2 k-mesh that is shifted off Γ. Levels are on a 2×2 one with Γ, which can miss a band's edge, and so are HSE06's energies, as differences from r²SCAN+rVV10's. One-shot HSE06 is HSE06's energy and levels on r²SCAN+rVV10's orbitals, without self-consistency. There is no vibrational energy, substrate or electrode. The learned potential PET-MAD, with an electrostatic term of ours, relaxed 544 arrangements of a face on 1 cut between the layers of cations, with the inside held, and then 37 whole films. It also relaxed 3 starts made from the forms that like films take at another thickness or strain, in a smaller cell or in a like compound. With steps from PET-MAD, r²SCAN+rVV10 relaxed 4 structures, and this is the lowest that keeps the phase. The others ended -0.90, -1.13 and -1.13 eV from it. One that only DFT keeps may have little or no barrier against leaving its phase. No larger cell was searched, and no other phase unless this film or a like one fell into it. It was held to the symmetry that it was cut with. The other functionals' values are single points on that structure and on its crystal's. By our own marks, a film keeps its phase if at most a twentieth of its middle layers' bonds break, as few are new, and as vectors they lie within 0.11 Å of the crystal's on average. A bond that moves by over 1.2 Å counts as broken.", "known_errors": ["r²SCAN+rVV10's bare surface energies, as means over Wulff shapes, against 17 measured on oxides, nearly all by calorimetry on powders: 28% off on average (our mark is 25%), and 7 are too large in size; the changes between them are 79% off (mark 50%), and 37 of 49 go the right way. This missed our marks. The measurements disagree too: monoclinic ZrO2 has 3.45 J/m² by its heat of solution (Radha et al., 2009), and 1.93 by that of adsorbing water (Drazin and Castro, 2015).", "r²SCAN+rVV10's shifts of the outer atoms, against 18 from diffraction on TiO2, Al2O3, MgO and ZnO: 64% off on average (our mark is 40%), and 12 are too large in size; 16 of 18 have the right sign. This missed our marks.", "The crystals' ionisation energies in HSE06, one-shot or self-consistent, against 9 from photoemission on oxides and GaN: 7% off on average (our mark is 10%), and 3 are too large in size; the changes between them are 71% off (mark 50%), and 24 of 27 go the right way. This missed our marks.", "A search with twice the effort, from another seed, found a lower form, by over 0.02 J/m², in 0 of 40 bare films that keep their phase. The largest gain was 0.00 J/m², or 0% of their mean surface energy.", "The records give the forms so found, but a film with no such start may have missed as much.", "In PBEsol, Quantum ESPRESSO's energies for each area differ from VASP's by 1.1% on average, in 82 of our bare films.", "On average over the 319 of our bare ZrO2 films that had both, one-shot HSE06 differs from self-consistent HSE06 by 0.2% in the energy for each area, +0.05 eV (+0.6%) in the ionisation energy and +0.12 eV (+2.4%) in the gap."], "thickness_at_the_crystal's_density_nm": 1.43, "r²SCAN+rVV10_phase": "Of the 58 bonds that its middle has as cut, it has broken 0, and it has made 0 new. As vectors they lie 0.02 Å from the crystal's. The coordination there is 7.1. So it keeps its phase, but only while its symmetry is held. Without its symmetry, the lowest film that was found lies 1.13 eV a cell (56 meV per cation) lower in r²SCAN+rVV10, at the same lattice. Of the 58 bonds that that one's middle has as cut, it has broken 5, and it has made 2 new. As vectors they lie 0.40 Å from the crystal's. The coordination there is 6.4. So it has left its phase, as it was cut. Of the compound's crystals that we calculated, each turned and strained to fit, the nearest to its middle is polar orthorhombic (Pca2₁), with the atoms a root-mean-square 0.21 Å off, and the next is tetragonal (P4₂/nmc), at 0.25 Å. That is no close fit.", "energies": {"about": "The film's energy over that of its crystal under the same strain, for the area of its two faces, so it's their mean.", "surface_energy_J_per_m2": {"r²SCAN+rVV10": 1.601, "r²SCAN": 1.379, "PBEsol": 1.34, "LDA": 1.57, "one-shot HSE06": 1.315, "spread_as_percent_of_the_main_value": 18}, "the_compound's_usual_phase": "monoclinic (P2₁/c)", "the_film's_energy_over_that_phase's_crystal_meV_per_cation": {"r²SCAN+rVV10": 615.8, "r²SCAN": 564.9, "PBEsol": 556.0, "LDA": 618.1, "one-shot HSE06": 574.0}, "its_own_crystal's_part_of_that_meV_per_cation": {"r²SCAN+rVV10": 137.4, "r²SCAN": 152.9, "PBEsol": 155.5, "LDA": 149.1, "one-shot HSE06": 181.0}}, "r²SCAN+rVV10_stress": {"about": "The film's stress beyond its crystal's, as the mean of its two faces. It's positive where a face would shrink, and x is along the cell's first axis.", "surface_stress_N_per_m": {"xx": 4.8, "yy": 4.8, "xy": 0.0}, "the_crystal's_own_GPa": {"xx": 7.71, "yy": 7.71, "xy": 0.0}}, "r²SCAN+rVV10_polarisation": {"the_crystal's_bound_charge_by_formal_charges": "0.02 e on each face of the cell (1 μC/cm²), positive on the top"}, "levels_eV": {"the_top's_vacuum_over_the_bottom's": {"r²SCAN+rVV10": 0.09, "r²SCAN": 0.09, "PBEsol": 0.09, "LDA": 0.09}, "about_the_edges": "Against the vacuum beside each face. The film's own edges are its last filled and first empty levels, wherever in the film they lie. The crystal's edges are those of the bulk, placed by the mean potential at the middle layers' cations, so they leave out surface states and confinement.", "the_film's_own_edges": {"r²SCAN+rVV10": {"top": {"ionisation_energy": 6.66, "electron_affinity": 2.79}, "bottom": {"ionisation_energy": 6.57, "electron_affinity": 2.71}, "gap": 3.86}, "one-shot HSE06": {"top": {"ionisation_energy": 7.41, "electron_affinity": 2.27}, "bottom": {"ionisation_energy": 7.32, "electron_affinity": 2.18}, "gap": 5.14}}, "the_crystal's_edges": {"r²SCAN+rVV10": {"top": {"ionisation_energy": 7.38, "electron_affinity": 2.88}, "bottom": {"ionisation_energy": 7.29, "electron_affinity": 2.8}, "gap": 4.49}, "one-shot HSE06": {"top": {"ionisation_energy": 8.08, "electron_affinity": 2.37}, "bottom": {"ionisation_energy": 8.0, "electron_affinity": 2.28}, "gap": 5.72}}}, "r²SCAN+rVV10_structure": {"about": "Coordinations are Hoppe's effective ones, with their weighted bond lengths. An anion's charge is Bader's, with its hydrogens'. A face's anions are those down to 1.2 Å under its outer layer of cations.", "space_group_within_0.05_A": "P3m1", "its_cut_leaves_two_like_faces": false, "the_crystal": {"coordination": 7.0, "bond_A": 2.188, "bader_charge_e": 2.69, "anions": ["3 O on 3 cations at 2.14 Å, -1.34 e", "5 O on 4 cations at 2.24 Å, -1.35 e"]}, "layers_of_cations_from_the_top": {"coordination": [6.1, 7.0, 7.1, 7.0, 5.9], "bond_A": [2.188, 2.181, 2.189, 2.184, 2.178], "bader_charge_e": [2.67, 2.7, 2.7, 2.7, 2.66]}, "spacings_between_them_A": [2.813, 2.858, 2.854, 2.812], "their_changes_from_the_crystal's_percent": [-1.4, 0.2, 0.1, -1.4], "each_face's_anions_and_any_foreign_ones_inside": {"top": ["7 O on 3 cations at 2.20 Å, -1.34 e", "1 O on 4 cations at 2.25 Å, -1.35 e"], "bottom": ["3 O on 2 cations at 2.13 Å, -1.33 e", "1 O on 3 cations at 2.28 Å, -1.37 e", "4 O on 4 cations at 2.23 Å, -1.34 e"]}, "cell_A": [[7.434, 0.0, 0.0], [3.717, 6.438, 0.0], [0.0, 0.0, 27.0]], "fractional_positions": {"O": "0.6667 0.6667 0.7412; 0.1548 0.1548 0.7322; 0.1548 0.6904 0.7322; 0.6904 0.1548 0.7322; 0.3333 0.3333 0.6906; 0.8138 0.8138 0.6783; 0.8138 0.3724 0.6783; 0.3724 0.8138 0.6783; 0.0000 0.0000 0.6370; 0.4868 0.4868 0.6277; 0.4868 0.0264 0.6277; 0.0264 0.4868 0.6277; 0.6667 0.6667 0.5854; 0.1475 0.1475 0.5749; 0.1475 0.7049 0.5749; 0.7049 0.1475 0.5749; 0.3333 0.3333 0.5318; 0.8196 0.8196 0.5205; 0.8196 0.3607 0.5205; 0.3607 0.8196 0.5205; 0.0000 0.0000 0.4806; 0.4797 0.4797 0.4690; 0.4797 0.0407 0.4690; 0.0407 0.4797 0.4690; 0.6667 0.6667 0.4248; 0.1535 0.1535 0.4153; 0.1535 0.6929 0.4153; 0.6929 0.1535 0.4153; 0.3333 0.3333 0.3730; 0.8150 0.8150 0.3629; 0.8150 0.3701 0.3629; 0.3701 0.8150 0.3629; 0.0000 0.0000 0.3213; 0.4852 0.4852 0.3117; 0.4852 0.0297 0.3117; 0.0297 0.4852 0.3117; 0.6667 0.6667 0.2661; 0.1475 0.1475 0.2588; 0.1475 0.7050 0.2588; 0.7050 0.1475 0.2588", "Zr": "0.0000 0.0000 0.7121; 0.9909 0.5046 0.7064; 0.5046 0.9909 0.7064; 0.5046 0.5046 0.7064; 0.3333 0.3333 0.6075; 0.3276 0.8362 0.6023; 0.8362 0.3276 0.6023; 0.8362 0.8362 0.6023; 0.6667 0.6667 0.5006; 0.6619 0.1690 0.4968; 0.1691 0.6619 0.4968; 0.1691 0.1690 0.4968; 0.0000 0.0000 0.3955; 0.9946 0.5027 0.3909; 0.5027 0.9946 0.3909; 0.5027 0.5027 0.3909; 0.3333 0.3333 0.2926; 0.3226 0.8387 0.2863; 0.8387 0.3226 0.2863; 0.8387 0.8387 0.2863"}}, "run_times": ["a crystal's r²SCAN+rVV10 relaxation in VASP, with steps from PET-MAD, 3 runs (12 atoms): 330 to 1,261 s each on 8 vCPUs (AMD EPYC, Intel Xeon).", "a search of the faces with the learned potential PET-MAD, 2 runs (60 atoms): 360 to 1,091 s each on 16 vCPUs (AMD EPYC).", "a film's r²SCAN+rVV10 relaxation in VASP, with steps from PET-MAD, 5 runs (60 atoms): 750 to 2,280 s each on 16 vCPUs (AMD EPYC, Intel Xeon).", "relaxations with the learned potential PET-MAD (60 atoms): 110 s on 8 vCPUs (AMD EPYC).", "a film's single points in VASP, in r²SCAN+rVV10, r²SCAN, PBEsol and the LDA, with Bader's charges by critic2 (60 atoms): 965 s on 16 vCPUs (AMD EPYC).", "a film's one-shot HSE06 single point in VASP, after one in r²SCAN+rVV10 (60 atoms): 1,812 s on 16 vCPUs (AMD EPYC).", "a crystal's single points in VASP, in r²SCAN+rVV10, r²SCAN, PBEsol and the LDA, with Bader's charges by critic2, 2 runs (12 atoms): 207 to 245 s each on 8 vCPUs (AMD EPYC, Intel Xeon).", "a crystal's one-shot HSE06 single point in VASP, after one in r²SCAN+rVV10, 4 runs (12 atoms): 183 to 274 s each on 8 vCPUs (AMD EPYC, Intel Xeon).", "a crystal's single points in VASP, in r²SCAN+rVV10, r²SCAN, PBEsol and the LDA, with Bader's charges by critic2, 2 runs (12 atoms): 179 to 196 s each on 16 vCPUs (AMD EPYC).", "a crystal's r²SCAN+rVV10 relaxation in VASP, with steps from PET-MAD, 10 runs (12 to 24 atoms): 274 to 1,537 s each on 16 vCPUs (AMD EPYC, Intel Xeon)."]}